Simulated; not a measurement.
{"formula": "C16H12N2O4S", "space_group": "P-1", "property": "refractive index and optical absorption", "method": {"name": "r²SCAN+rVV10 by independent particles, moved to HSE06's gap, without excitons, local fields, phonons or spin–orbit coupling", "program": "dft", "known_error": "In our tests on three crystals of molecules or rare-gas atoms the refractive index was 6 to 9% too high, partly because their relaxed cells are denser than the measured ones."}, "notes": ["Local fields, which are strong in a molecule or a molecular ion, would lower the index most along its bonds, and can halve the birefringence, though they hardly changed a carbonate's.", "The onsets rest on HSE06's gap, which is too narrow in such crystals, and leave out excitons, which lower a real edge and so take back much of that error, or reverse it. In our two tests, that gap lay 0.3 and 0.4 eV above the measured edge of absorption.", "Coordinates of k are in the reciprocal axes of the conventional cell.", "The remaining notes are on the crystal's structure and ground state.", "In a crystal of molecules, the gap in r²SCAN+rVV10 was typically 35 to 45% narrower than by G₀W₀ in our tests."], "values": {"refractive_index_at_long_wavelengths": 1.89, "electronic_permittivity": 3.58, "refractive_index_at_589_nm": 1.98, "refractive_index_at_589_nm_by_polarisation": {"at 52° from a": 1.54, "at 40° from a": 2.07, "at 26° from c": 2.27}, "birefringence_at_long_wavelengths": 0.593, "birefringence_at_589_nm": 0.732, "abbe_number": 12, "onset_of_direct_absorption_at_1_per_μm_eV": 3.53, "onset_above_band_gap_eV": 0.24, "onset_of_direct_absorption_at_10_per_μm_eV": 3.55, "direct_absorption_at_589_nm_per_μm": 0, "efficiency_of_an_ideal_solar_cell_0.5_μm_thick_by_direct_absorption_percent": 1.1}, "structure": {"cell": {"a": 4.787, "b": 11.511, "c": 13.267, "alpha": 106.44, "beta": 99.32, "gamma": 99.31}, "sites": [["C", "2i", 0.039, 0.1986, 0.1993], ["C", "2i", 0.0425, 0.2488, 0.8666], ["C", "2i", 0.108, 0.2156, 0.7608], ["C", "2i", 0.1372, 0.6628, 0.1046], ["C", "2i", 0.1526, 0.1622, 0.291], ["C", "2i", 0.156, 0.1929, 0.9425], ["C", "2i", 0.1852, 0.6489, 0.2881], ["C", "2i", 0.2319, 0.1271, 0.4671], ["C", "2i", 0.2451, 0.6092, 0.1862], ["C", "2i", 0.2913, 0.6024, 0.3691], ["C", "2i", 0.3222, 0.077, 0.2957], ["C", "2i", 0.3192, 0.0927, 0.92], ["C", "2i", 0.3652, 0.0564, 0.396], ["C", "2i", 0.4197, 0.5224, 0.166], ["C", "2i", 0.4706, 0.5234, 0.7539], ["C", "2i", 0.4634, 0.5165, 0.3475], ["H", "2i", 0.026, 0.7024, 0.9481], ["H", "2i", 0.2313, 0.1327, 0.5499], ["H", "2i", 0.2481, 0.0356, 0.8362], ["H", "2i", 0.2409, 0.6356, 0.4474], ["H", "2i", 0.2896, 0.0375, 0.9736], ["H", "2i", 0.3307, 0.5885, 0.7689], ["H", "2i", 0.4203, 0.1963, 0.1442], ["H", "2i", 0.4044, 0.0281, 0.2285], ["H", "2i", 0.4495, 0.5193, 0.5896], ["H", "2i", 0.4701, 0.4933, 0.0871], ["H", "2i", 0.4495, 0.8668, 0.0658], ["H", "2i", 0.4891, -0.0087, 0.4135], ["O", "2i", 0.0221, 0.7353, 0.3137], ["O", "2i", 0.1915, 0.7663, 0.8128], ["O", "2i", 0.206, 0.633, 0.0148], ["O", "2i", 0.2669, 0.1478, 0.7281], ["N", "2i", 0.105, 0.232, 0.0401], ["N", "2i", 0.2003, 0.1876, 0.1222], ["S", "2i", 0.0488, 0.2166, 0.4109]], "relaxed_in": "r²SCAN+rVV10", "starting_structure": "a measured one from the Crystallography Open Database"}, "ground_state": {"method": "r²SCAN+rVV10", "program": "dft", "energy_above_hull_meV_per_atom": 248, "magnetic_order": "none"}, "notes_on_the_results": {"notes": ["Every transition is moved up by 0.74 eV, which makes the least direct gap 3.53 eV, as in HSE06. The band gap in HSE06 is 3.29 eV, and without phonons nothing is absorbed between the two.", "The transition across r²SCAN+rVV10's least direct gap, at a point near k = (0, 0.12, 0.43), is weak: its Kane energy 2|p|²/m is 0.68 eV, as a mean over polarisations. The first transition at that point whose mean Kane energy is 1 eV or more lies 0.39 eV higher. But absorption is strong just above that gap, so the transition across the least direct gap doesn't describe the edge.", "Some polarisation reaches 1 per μm at 3.53 eV, and at 3.86 eV all of them do, a spread of 0.33 eV. The first polarisation lies at 24° from c and the last at 44° from a, 90° apart.", "Up to 11 eV, the mean ε₂, smoothed by 0.1 eV, has peaks of 4.7 at 3.7 eV, 3.2 at 5.0 eV and 2.6 at 6.4 eV."]}, "run_times": {"this_property": ["HSE06 single point with band energies (70 atoms, 16 k-points, bands at 6 k-points): 57 s on 32 vCPUs (Intel Xeon).", "r²SCAN+rVV10 single point with independent-particle optics (70 atoms, 30 k-points, 282 bands, k·p interpolation between the k-points): 79 s on 16 vCPUs (Intel Xeon).", "r²SCAN+rVV10 single point with independent-particle optics (70 atoms, 30 k-points, 1 k-point for the optics, 97 empty bands): 62 s on 16 vCPUs (Intel Xeon).", "Together these used 68 vCPU-minutes."]}}